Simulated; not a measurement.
{"formula": "CuInHfS3", "space_group": "P2_1/m", "property": "band gap under pressure", "method": {"name": "r²SCAN, from cells of slightly less and more volume with the shape and atoms relaxed, at 0 K", "program": "dft", "known_error": "In our tests of r²SCAN on nine mostly stiff crystals without moments, the gap's dE/d ln V was on average 1.0 eV from the measured one and its dE/dP 7 meV per GPa, though a soft crystal's error per GPa can be many times that."}, "notes": ["The slopes leave out spin–orbit coupling, which can change them.", "The remaining notes are on the crystal's structure and ground state.", "r²SCAN puts Cu's and Ag's filled d levels too high, so such a compound's gap is typically 0.6 to 1.1 eV too narrow, and can close."], "caution": "Some of these results are doubtful; see the notes after them.", "values": {"gap_slope_with_pressure_meV_per_GPa": null, "gap_slope_with_log_volume_eV": null, "least_direct_gap_slope_with_log_volume_eV": null, "hydrostatic_bulk_modulus_GPa": null}, "structure": {"cell": {"a": 7.821, "b": 3.697, "c": 9.82, "beta": 112.63}, "sites": [["Cu", "2e", 0.0753, 0.25, 0.1013], ["In", "2e", 0.2786, 0.25, 0.8087], ["Hf", "2e", 0.6941, 0.25, 0.6623], ["S", "2e", 0.0834, 0.25, 0.3378], ["S", "2e", 0.5529, 0.25, 0.3741], ["S", "2e", 0.7597, 0.25, 0.9316]], "relaxed_in": "r²SCAN", "starting_structure": "a calculated one from the Open Quantum Materials Database"}, "ground_state": {"method": "r²SCAN", "program": "dft", "energy_above_hull_meV_per_atom": 58, "band_gap_eV": 0.8, "band_gap_with_spin_orbit_eV": 0.8, "magnetic_order": "none"}, "notes_on_the_results": {"notes": ["Under pressure the cell's shape doesn't follow smoothly, so the numbers that follow may be far off, and don't count as results. With 2% less and more volume (steps of 0.02 in ln V), and the shape and atoms relaxed, the pressure changes by +0.79 and −0.66 GPa, which is a bulk modulus of 36.3 GPa. Each 1% of volume changes a by 0.67%, b by 0.18% and c by 0.29%, and the angles too. The r²SCAN gap changes by −22 meV when squeezed and by +29 meV when stretched, so dE/d ln V is 1.27 eV and dE/dP is −35.0 meV per GPa. The least direct gap changes by −16 meV when squeezed and by +24 meV when stretched, so its dE/d ln V is 1.00 eV and its dE/dP is −27.6 meV per GPa."]}, "run_times": {"this_property": ["r²SCAN relaxation in a fixed cell, 9 runs (12 atoms, 144 k-points): from 8 s (1 step) to 31 s (5 steps) on 16 vCPUs, summing to 3.2 min.", "r²SCAN single point with band energies, 3 runs (12 atoms, 100 k-points): from 8 s (bands at 46 k-points) to 9 s (bands at 64 k-points) on 16 vCPUs, summing to 26 s.", "Together these used 59 vCPU-minutes."]}}